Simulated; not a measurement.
{"material": "amorphous Si₇₆Y₂₄ oxide", "family": "silicate glasses and oxynitrides", "design": {"base": "Si", "second": "Y", "second_percent": 24, "third": null, "third_percent": 0, "fourth": null, "fourth_percent": 0, "nitrogen": 0}, "nominal_atomic_percent": {"O": 65.28, "Si": 26.39, "Y": 8.33}, "method": "One cell of this glass, which learned potentials quenched from the melt and DFT then relaxed. One cell's values scatter about the glass's. Springs kept the hot anions from pairing. So fast a quench leaves more disorder than a real glass has, and the composition may really crystallise or unmix. VASP then calculated the cells in r²SCAN+rVV10 at one k-point, without spin. A cell counts as relaxed if no force is over 0.15 eV/Å. A learned potential proposes how the ions follow a strain or a field, and directions in which it slides are pinned. That can leave one cell's modulus a fifth too high. The moduli are Voigt's averages, an upper bound. Neighbours are counted within 1.32 times the cation's usual distance to its three nearest anions, and their means are over the cations. The mean bond length averages each kind of bond's median. The formation energy is from the elements' crystals and molecules, whose runs had their own cutoff and k-meshes, with no correction. The electrons' responses are plain r²SCAN's. The spectrum is of independent electrons on a finer mesh, with the empty bands raised by HSE06's shift. Tauc's line is fitted where α is 30,000 to 200,000 per cm, and no gap is given where it ends well below the cells' lowest transitions. The index is at 633 nm, from ε∞ in a finite field, with that spectrum's dispersion.", "check_against_measurements": {"summary": "Against measurements on dense films and bulk glasses of oxides and oxynitrides, this method's mean error, and its root-mean-square error in a change, were: density 1% low and 5% (45 cases); Young's modulus 18% low and 21% (29 cases); index 1% high and 3% (34 cases); dielectric constant κ 3% low and 37% (76 cases); Tauc gap 13% low and 23% (31 cases, and 1 with no value). Over amorphous materials of all sorts, they were 1% high and 2% for 50 bond lengths, and 1% high and 13% for 53 coordination numbers. No formation energy or thermal conductivity was compared.", "properties": {"density": {"bar": "met", "least_change_taken_as_resolved": "12%"}, "Young's modulus": {"bar": "missed, with an error in a change of 21% (23% among films), against a bar of 11% and 64% for predicting no change", "least_change_taken_as_resolved": "26%"}, "refractive index": {"bar": "missed, with an error in a change of 4.1% among films, against a bar of 3.5% and 19% for predicting no change", "least_change_taken_as_resolved": "7%"}, "dielectric constant κ": {"bar": "missed, with an error in a change of 37% (45% among films), against a bar of 15% and 90% for predicting no change", "least_change_taken_as_resolved": "45%"}, "Tauc gap": {"bar": "missed, with an error in a change of 23%, against a bar of 9% and 39% for predicting no change", "least_change_taken_as_resolved": "26%"}, "mean bond length": {"bar": "missed, with an error in a change of 2.7% among films, against a bar of 2% and 22% for predicting no change", "least_change_taken_as_resolved": "4%"}, "mean coordination number": {"bar": "missed, with an error in a change of 13% (15% among films), against a bar of 10% and 69% for predicting no change", "least_change_taken_as_resolved": "17%"}}}, "atoms_in_the_cell": {"O": 64, "Si": 26, "Y": 8}, "density_g_per_cm3": 3.019, "youngs_modulus_gpa": 69.461, "mean_coordination": 4.647, "mean_bond_length_angstrom": 1.875, "formation_energy_ev_per_atom": -3.154, "static_dielectric_constant": 6.868, "refractive_index": 1.606, "tauc_gap_ev": 6.671, "bulk_modulus_gpa": 47.656, "shear_modulus_gpa": 27.628, "electronic_dielectric_constant": 2.542, "hse06_gap_between_levels_at_gamma_ev": 6.086, "failures": [], "structure_from_the_learned_potential": {"cubic_cell_side_angstrom": 11.12, "positions_angstrom": {"O": [[2.986, 6.116, 6.112], [4.647, 9.778, 7.504], [10.887, 10.359, 1.009], [2.583, 9.491, 8.928], [1.427, 8.145, 0.008], [0.551, 9.611, 3.429], [10.746, 2.664, 7.589], [3.979, 2.219, 4.019], [7.534, 5.166, 7.993], [6.535, 6.289, 4.047], [9.136, 0.738, 8.434], [2.296, 4.346, 7.865], [5.792, 6.328, 6.613], [11.094, 1.755, 2.715], [10.249, 2.386, 10.139], [1.751, 1.705, 0.619], [2.121, 3.369, 2.712], [7.334, 8.262, 5.448], [4.233, 2.067, 0.927], [7.974, 7.91, 7.881], [6.278, 1.728, 2.533], [0.256, 3.725, 1.021], [9.987, 7.136, 0.442], [5.029, 8.653, 1.99], [2.501, 6.293, 1.264], [7.666, 4.033, 3.165], [4.89, 4.729, 8.506], [3.263, 1.028, 9.689], [8.886, 2.749, 1.238], [0.082, 5.716, 3.521], [2.285, 10.904, 6.683], [9.71, 8.5, 2.505], [7.557, 8.26, 0.841], [6.029, 1.268, 5.104], [2.425, 8.571, 6.264], [0.382, 1.144, 5.713], [8.419, 6.222, 2.266], [2.294, 3.664, 5.363], [3.384, 10.24, 0.648], [5.456, 8.333, 10.298], [9.888, 9.012, 6.228], [0.404, 5.345, 6.144], [7.368, 6.49, 10.13], [6.071, 3.684, 6.347], [9.71, 6.386, 8.957], [4.605, 10.988, 3.081], [9.376, 4.721, 10.882], [8.887, 1.543, 5.954], [5.758, 11.069, 0.66], [0.643, 0.636, 8.945], [7.732, 10.341, 6.868], [10.27, 3.435, 4.937], [9.002, 5.664, 4.902], [5.835, 6.149, 0.927], [4.195, 1.975, 7.038], [0.716, 5.745, 10.38], [3.098, 6.2, 9.737], [3.085, 3.577, 10.178], [2.464, 7.477, 3.822], [9.278, 10.978, 3.234], [6.754, 1.504, 7.58], [4.051, 4.87, 3.679], [6.551, 2.597, 0.006], [4.68, 7.82, 4.897]], "Si": [[5.787, 1.582, 0.943], [8.34, 8.865, 6.593], [5.198, 1.242, 3.703], [4.649, 10.15, 1.658], [10.557, 5.104, 4.83], [10.03, 3.298, 0.289], [8.103, 0.728, 7.192], [8.115, 6.527, 8.678], [10.393, 2.225, 6.041], [3.067, 9.667, 7.381], [10.468, 1.55, 8.82], [6.396, 7.404, 0.022], [1.964, 4.914, 6.353], [2.009, 6.667, 10.875], [3.374, 4.743, 9.088], [1.033, 2.562, 1.871], [3.113, 2.098, 10.887], [3.155, 3.597, 3.916], [3.123, 7.488, 5.274], [10.276, 6.031, 10.412], [7.927, 5.516, 3.684], [6.128, 7.223, 5.329], [8.842, 7.604, 1.508], [10.374, 10.083, 2.497], [6.045, 4.928, 7.372], [5.667, 2.092, 6.503]], "Y": [[4.326, 6.662, 2.515], [8.986, 1.963, 3.242], [1.437, 10.369, 10.733], [0.514, 10.077, 5.534], [4.652, 10.17, 9.664], [7.307, 4.395, 0.87], [2.19, 1.714, 7.536], [0.838, 7.448, 2.406]]}}, "structure_relaxed_by_dft": {"cubic_cell_side_angstrom": 11.069, "positions_angstrom": {"O": [[2.981, 6.082, 6.106], [4.634, 9.722, 7.452], [10.757, 10.332, 0.949], [2.556, 9.474, 8.871], [1.415, 8.108, 0.005], [0.555, 9.587, 3.349], [10.685, 2.69, 7.578], [3.985, 2.184, 4.039], [7.533, 5.107, 7.916], [6.485, 6.29, 3.995], [9.076, 0.777, 8.456], [2.274, 4.324, 7.87], [5.791, 6.315, 6.564], [11.021, 1.718, 2.729], [10.294, 2.377, 10.145], [1.733, 1.727, 0.632], [2.109, 3.326, 2.76], [7.296, 8.273, 5.379], [4.22, 2.045, 0.965], [7.979, 7.853, 7.794], [6.276, 1.69, 2.528], [0.233, 3.741, 1.105], [9.943, 7.1, 0.42], [5.002, 8.575, 1.973], [2.501, 6.245, 1.251], [7.602, 4.009, 3.166], [4.886, 4.701, 8.445], [3.255, 1.046, 9.658], [8.824, 2.717, 1.242], [0.066, 5.702, 3.503], [2.307, 10.866, 6.604], [9.645, 8.462, 2.487], [7.502, 8.212, 0.815], [6.04, 1.226, 5.095], [2.377, 8.524, 6.237], [0.399, 1.178, 5.704], [8.381, 6.174, 2.237], [2.275, 3.622, 5.393], [3.349, 10.195, 0.654], [5.406, 8.291, 10.217], [9.862, 8.99, 6.135], [0.391, 5.341, 6.135], [7.34, 6.46, 10.043], [6.047, 3.666, 6.266], [9.696, 6.329, 8.886], [4.585, 10.905, 3.084], [9.328, 4.686, 10.83], [8.852, 1.541, 5.949], [5.73, 10.984, 0.66], [0.649, 0.627, 8.873], [7.717, 10.296, 6.877], [10.208, 3.443, 4.921], [8.937, 5.672, 4.892], [5.786, 6.093, 0.881], [4.185, 1.966, 7.01], [0.734, 5.693, 10.328], [3.11, 6.208, 9.671], [3.121, 3.603, 10.191], [2.432, 7.421, 3.802], [9.199, 10.912, 3.241], [6.724, 1.518, 7.574], [4.038, 4.837, 3.722], [6.518, 2.552, 11.046], [4.638, 7.814, 4.88]], "Si": [[5.77, 1.546, 0.941], [8.32, 8.835, 6.525], [5.196, 1.202, 3.702], [4.617, 10.074, 1.654], [10.492, 5.104, 4.818], [9.989, 3.284, 0.329], [8.071, 0.737, 7.192], [8.103, 6.475, 8.599], [10.344, 2.247, 6.03], [3.05, 9.621, 7.328], [10.434, 1.562, 8.804], [6.35, 7.358, 11.053], [1.944, 4.895, 6.359], [2.014, 6.635, 10.816], [3.383, 4.733, 9.058], [1.016, 2.547, 1.908], [3.105, 2.109, 10.863], [3.149, 3.556, 3.953], [3.09, 7.449, 5.251], [10.241, 5.985, 10.351], [7.874, 5.499, 3.663], [6.095, 7.226, 5.282], [8.792, 7.563, 1.483], [10.295, 10.051, 2.454], [6.033, 4.903, 7.302], [5.654, 2.079, 6.471]], "Y": [[4.303, 6.594, 2.503], [8.895, 1.944, 3.257], [1.407, 10.328, 10.674], [0.532, 10.065, 5.451], [4.632, 10.142, 9.601], [7.254, 4.355, 0.855], [2.178, 1.716, 7.471], [0.82, 7.416, 2.38]]}}, "run_times": ["melt and quench on the learned potential PET-MAD-S 1.6 (with VASP's single points, to correct its pressure), 6 runs (98 atoms): 5,179 to 6,313 s each on 4 vCPUs (AMD EPYC).", "r²SCAN+rVV10 relaxation in VASP, 6 runs (98 atoms): 422 to 1,235 s each on 16 vCPUs (AMD EPYC, Intel Xeon).", "r²SCAN response to a field in VASP, 4 runs (98 atoms): 1,489 to 3,008 s each on 16 vCPUs (AMD EPYC).", "r²SCAN+rVV10 force constants in VASP, 4 runs (98 atoms): 457 to 788 s each on 16 vCPUs (AMD EPYC, Intel Xeon).", "r²SCAN+rVV10 elastic constants in VASP, 6 runs (98 atoms): 714 to 1,422 s each on 16 vCPUs (AMD EPYC, Intel Xeon).", "HSE06 levels in VASP, 4 runs (98 atoms): 164 to 326 s each on 16 vCPUs (AMD EPYC).", "r²SCAN optical spectrum in VASP, 4 runs (98 atoms): 398 to 741 s each on 16 vCPUs (AMD EPYC, Intel Xeon).", "r²SCAN response to a field in VASP (again, by damped steps, as the Born charges had missed their sum rule) (98 atoms): 3,013 s on 16 vCPUs (AMD EPYC)."]}